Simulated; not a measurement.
{"formula": "La4YMg2", "space_group": "R-3m", "property": "relaxed structure and formation energy", "method": {"name": "r²SCAN", "program": "dft", "known_error": "On alloys and other crystals with few anions or none in our tests, it missed measured formation enthalpies by 0.05 eV per atom and volumes by 1.5% on average. Its competing phases and elements may have used any of our builds. Put on one zero, their energies agreed within 0.13 meV per atom in nine of ten, but about one magnetic run in fifty ended in another state."}, "notes": ["A learned potential took the relaxation's first steps, and DFT finished it. No distortion of lower symmetry was looked for, except any that an order of spins or orbitals brings, so the crystal may be unstable against one.", "The hull is built from a list of measured and predicted phases of these elements, in the same method. Most of those were relaxed by a learned potential and then loosely by DFT, which in a few left the potential's cell as it was.", "In our tests the cohesive energies of 22 transition metals missed by 0.4 eV per atom on average, and a compound carries its elements' errors in proportion.", "The states at the Fermi level are averaged over about 0.1 eV.", "A label such as La1 counts that element's sites, in the structure's order.", "The formation energy is relative to double hcp La, hcp Y (ferromagnetic in r²SCAN, unlike the real metal; the moments lower that metal by about 40 meV per Y atom) and hcp Mg.", "Our list of phases has no other structure of this formula, so none was compared."], "values": {"formation_energy_eV_per_atom": -0.018, "energy_above_hull_meV_per_atom": 61, "cohesive_energy_eV_per_atom": 3.34, "band_gap_eV": 0.0, "states_at_fermi_level_per_eV_per_atom": 1.11, "unenhanced_sommerfeld_coefficient_mJ_per_K2_per_mol_of_atoms": 2.61, "density_g_per_cm3": 4.91, "volume_Å3_per_atom": 33.47, "magnetic_order": "none", "dimensions_of_bonding": 3, "is_polar": false, "nearest_neighbours_Å": {"La–La": 3.3, "La–Mg": 3.4, "Y–Mg": 3.44}, "neighbours": {"La1": "9 La (3 at 3.30, 3 at 3.67 and 3 at 3.97 Å), 1 Mg at 3.42 Å and 1 Y at 3.97 Å", "La2": "4 Mg (1 at 3.40 and 3 at 3.45 Å), 7 La (3 at 3.67, 1 at 3.96 and 3 at 3.97 Å) and 3 Y at 3.97 Å", "Y": "6 Mg at 3.44 Å and 8 La at 3.97 Å", "Mg": "5 La (1 at 3.40, 1 at 3.42 and 3 at 3.45 Å) and 3 Y at 3.44 Å"}, "shortest_distances_of_other_pairs_Å": {"Mg–Mg": 3.95}, "lowest_mixture_of_other_formulas": [{"formula": "La4Mg", "space_group": "I4/mmm", "share_of_atoms": 0.476, "formation_energy_eV_per_atom": -0.065, "structure_is_from": "the Materials Project"}, {"formula": "LaMg", "space_group": "Pm-3m", "share_of_atoms": 0.381, "formation_energy_eV_per_atom": -0.125, "structure_is_from": "the Materials Project"}, {"formula": "Y", "share_of_atoms": 0.143}], "energy_above_that_mixture_meV_per_atom": 61}, "structure": {"cell": {"a": 5.637, "c": 25.542}, "sites": [["La", "6c", 0, 0, 0.1554], ["La", "6c", 0, 0, 0.4224], ["Y", "3a", 0, 0, 0], ["Mg", "6c", 0, 0, 0.2894]], "relaxed_in": "r²SCAN", "before_relaxation": {"source": "a calculated one from the Alexandria database", "space_group": "R-3m", "cell": {"a": 5.641, "c": 25.279}, "sites": [["La", "6c", 0, 0, 0.1556], ["La", "6c", 0, 0, 0.4236], ["Y", "3a", 0, 0, 0], ["Mg", "6c", 0, 0, 0.29]]}}, "notes_on_the_results": {"notes": ["No lower state came from starting with parallel or opposed spins. The first, coarse run had moments, which died in the relaxation."]}, "run_times": {"relaxation_and_ground_state": ["The learned potential PET-MAD, first guess at the structure, which DFT may not use (7 atoms): 16 s on 4 vCPUs (AMD EPYC).", "r²SCAN single point, 13 runs (7 atoms): from 7 s (196 k-points, light settings) to 30 s (196 k-points, spin-polarised, light settings) on 4 vCPUs (AMD EPYC), summing to 4.0 min.", "r²SCAN single point, 4 runs (14 atoms, spin-polarised, light settings): from 9 s (98 k-points) to 30 s (100 k-points) on 16 vCPUs (AMD EPYC), summing to 78 s.", "r²SCAN relaxation, 2 runs (7 atoms, 196 k-points, spin-polarised, 6 steps): 16 to 25 s each on 16 vCPUs (AMD EPYC).", "r²SCAN single point with band energies (7 atoms, 196 k-points, bands at 98 k-points): 21 s on 4 vCPUs (AMD EPYC).", "Together these used 50 vCPU-minutes."]}}